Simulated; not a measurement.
{"material": "amorphous Nb₀.₇Ti₀.₃O₂.₃₅ on InGaAs₂", "family": "amorphous insulators on silicon, germanium and other cubic channels", "design": {"channel": "InGaAs2", "host": "Nb", "guest": "Ti", "share": 0.3, "nitrogen": 0}, "what": "one periodic stack of amorphous Nb₀.₇Ti₀.₃O₂.₃₅ and InGaAs₂(001), with two interfaces", "formula": "Ga24In24Nb28Ti12As40O106", "method": "A stack is periodic, with two abrupt interfaces on InGaAs₂(001), and has no native oxide, interlayer, hydrogen or fixed charge. Both of the channel's faces end in Ga and In. The insulator has just enough extra anions to take the electrons of the faces' cut bonds. The channel is an unstrained, ordered cell of eight atoms, and not a random alloy. The insulator was melted and quenched between the faces by the learned potential PET-MAD, with every mass set to 25 u, under restraints that keep the channel whole, its back bonds free of anions, the anions apart and the film unpolarised. Then r²SCAN relaxed it for up to about eight steps at one k-point, with the channel's inner planes held, and lined up the two sides by the potentials at their atoms. The insulator's edges are medians over 6 cells of the glass alone, which PET-MAD quenched and r²SCAN relaxed. They are from PBE0 with 1/ε∞ of exact exchange, in one snapshot of PET-MAD's zero-point and 300 K vibrations. The channel's edges are HSE06's at r²SCAN's lattice, with the valence edge raised as spin–orbit coupling raises r²SCAN's. The code is our DFT code, but for the channel's lattice and spin–orbit shift and the glass's ε∞, which are VASP's.", "check_against_measurements": {"summary": "This method failed its check, against internal photoemission from one group on 12 channels and photoemission from seven groups on silicon. Between channels, a change in the insulator's conduction edge over the channel's valence edge was 0.68 eV off (root mean square), where 0.5 was allowed and predicting no change gives 0.70. A change of insulator was 0.69 eV off for electrons, against 0.64, and 0.87 for holes, against 0.92. Without silica, both were about twice as far off as predicting no change. Against internal photoemission, the conduction edges of insulators other than silica lay 0.5 eV too low on silicon, on average, and 0.5 eV too high on germanium. Barriers for holes were 0.7 eV too high on average, and Al₂O₃'s and HfO₂'s on silicon 0.9 to 2.3 eV too high. Nine of the alloy channels weren't compared, SiGe among them. The channel's gap, which the barrier for electrons subtracts, is unchecked, as are the density, the permittivity and the bonds.", "properties": {}}, "caveats": ["The potential feels no long-range field, and it sets where the ions near the interface end up, and so the interface's dipole. Melting eight pairs again in r²SCAN moved their mean barriers by up to 0.7 eV, and the standard errors leave that out.", "A stack has a gap if r²SCAN gives it over 0.3 eV at its one k-point. The others are averaged in, and the mean is unsound if they are the majority.", "By our own rule, a cell is partly crystallised if its cations' strongest Bragg peak is over half a perfect crystal's. Glassy ones have 0.15 to 0.4 of it, and some lie between.", "The hybrid's gaps of these glasses can miss those of real films by about 2 eV either way. Silica's is 9.9 eV against a measured 8.9 (Afanas'ev and Stesmans, 2000)."], "this_stack": {"electron_barrier_ev": 1.875, "hole_barrier_ev": 2.916, "r2scan_gap_at_one_k_point_ev": 1.308}, "mean_of_all_stacks": {"electron_barrier_ev": 1.396, "hole_barrier_ev": 3.396, "percent_with_a_gap": 100.0}, "partly_crystallised": false, "strongest_bragg_peak_of_the_cations": 0.224, "mean_atom_of_the_channel_faces": {"bonds_to_insulator_anions": 2.5, "bonds_to_insulator_cations": 0.062, "bonds_along_the_face": 0.0, "share_with_under_four_bonds": 0.0}, "largest_force_left_ev_angstrom": 0.159, "quench_ps": 13.8, "structure_from_learned_potential": {"lattice_angstrom": [[11.782, 0.0, 0.0], [0.0, 11.782, 0.0], [0.0, 0.0, 36.986]], "sites_fractional": [["Ga", 0.006, 0.0115, 0.3959], ["In", 0.2607, 0.2729, 0.3897], ["Ga", 0.9874, 0.4969, 0.3936], ["In", 0.3049, 0.8016, 0.3996], ["Ga", 0.5119, 0.0082, 0.385], ["In", 0.797, 0.2839, 0.397], ["Ga", 0.5068, 0.4913, 0.3927], ["In", 0.7275, 0.722, 0.4052], ["As", 0.1133, 0.385, 0.3544], ["As", 0.3872, 0.1346, 0.3526], ["As", 0.1242, 0.8757, 0.3606], ["As", 0.3866, 0.6306, 0.3593], ["As", 0.6277, 0.3684, 0.3575], ["As", 0.8912, 0.1336, 0.3545], ["As", 0.6183, 0.8559, 0.3571], ["As", 0.8822, 0.6388, 0.3596], ["Ga", 0.0031, 0.2521, 0.3162], ["In", 0.2478, 0.0007, 0.3175], ["Ga", 0.0042, 0.7551, 0.319], ["In", 0.2546, 0.508, 0.3176], ["Ga", 0.508, 0.256, 0.3162], ["In", 0.7512, 0.0003, 0.3199], ["Ga", 0.4995, 0.7448, 0.3167], ["In", 0.7543, 0.5056, 0.3188], ["As", 0.1151, 0.125, 0.2787], ["As", 0.385, 0.375, 0.2787], ["As", 0.1151, 0.625, 0.2787], ["As", 0.385, 0.875, 0.2787], ["As", 0.6151, 0.125, 0.2787], ["As", 0.885, 0.375, 0.2787], ["As", 0.6151, 0.625, 0.2787], ["As", 0.885, 0.875, 0.2787], ["Ga", 0.0, 0.0, 0.2389], ["In", 0.25, 0.25, 0.2389], ["Ga", 0.0, 0.5, 0.2389], ["In", 0.25, 0.75, 0.2389], ["Ga", 0.5, 0.0, 0.2389], ["In", 0.75, 0.25, 0.2389], ["Ga", 0.5, 0.5, 0.2389], ["In", 0.75, 0.75, 0.2389], ["As", 0.1151, 0.375, 0.1991], ["As", 0.385, 0.125, 0.1991], ["As", 0.1151, 0.875, 0.1991], ["As", 0.385, 0.625, 0.1991], ["As", 0.6151, 0.375, 0.1991], ["As", 0.885, 0.125, 0.1991], ["As", 0.6151, 0.875, 0.1991], ["As", 0.885, 0.625, 0.1991], ["Ga", 0.0, 0.25, 0.1593], ["In", 0.25, 0.0, 0.1593], ["Ga", 0.0, 0.75, 0.1593], ["In", 0.25, 0.5, 0.1593], ["Ga", 0.5, 0.25, 0.1593], ["In", 0.75, 0.0, 0.1593], ["Ga", 0.5, 0.75, 0.1593], ["In", 0.75, 0.5, 0.1593], ["As", 0.1151, 0.125, 0.1195], ["As", 0.385, 0.375, 0.1195], ["As", 0.1151, 0.625, 0.1195], ["As", 0.385, 0.875, 0.1195], ["As", 0.6151, 0.125, 0.1195], ["As", 0.885, 0.375, 0.1195], ["As", 0.6151, 0.625, 0.1195], ["As", 0.885, 0.875, 0.1195], ["Ga", 0.9908, 0.0045, 0.0781], ["In", 0.2483, 0.2533, 0.0798], ["Ga", 0.9924, 0.5093, 0.0819], ["In", 0.2409, 0.7599, 0.0787], ["Ga", 0.4967, 0.0081, 0.0805], ["In", 0.7524, 0.2452, 0.0775], ["Ga", 0.4965, 0.5027, 0.0816], ["In", 0.7579, 0.7464, 0.0792], ["As", 0.1153, 0.3966, 0.0455], ["As", 0.3885, 0.1415, 0.0379], ["As", 0.1066, 0.8853, 0.0358], ["As", 0.3674, 0.6159, 0.0444], ["As", 0.6204, 0.3891, 0.0419], ["As", 0.8929, 0.1321, 0.0354], ["As", 0.6236, 0.8868, 0.0451], ["As", 0.9015, 0.6327, 0.0363], ["Ga", 0.0182, 0.3097, 0.9959], ["In", 0.2253, 0.0412, 0.0016], ["Ga", 0.0257, 0.7444, 0.9888], ["In", 0.2209, 0.513, 0.9948], ["Ga", 0.4715, 0.3111, 0.004], ["In", 0.7457, 0.0087, 0.998], ["Ga", 0.5158, 0.7306, 0.0208], ["In", 0.7615, 0.5075, 0.9997], ["O", 0.8235, 0.8115, 0.6036], ["O", 0.5652, 0.0354, 0.7742], ["O", 0.2905, 0.5797, 0.4742], ["O", 0.8482, 0.7799, 0.5316], ["O", 0.759, 0.6578, 0.8728], ["Nb", 0.8634, 0.9698, 0.6112], ["O", 0.2473, 0.0255, 0.4853], ["Ti", 0.253, 0.481, 0.5212], ["O", 0.9548, 0.5257, 0.9078], ["O", 0.0474, 0.7279, 0.5662], ["Nb", 0.1753, 0.5513, 0.8049], ["O", 0.8402, 0.0518, 0.5661], ["Nb", 0.144, 0.4428, 0.7326], ["O", 0.4417, 0.7281, 0.4354], ["O", 0.4953, 0.343, 0.8842], ["O", 0.562, 0.3835, 0.466], ["O", 0.2606, 0.4084, 0.9129], ["Nb", 0.8824, 0.8446, 0.49], ["O", 0.6548, 0.1384, 0.8868], ["O", 0.7847, 0.0121, 0.6529], ["O", 0.3444, 0.2261, 0.9352], ["O", 0.9058, 0.7322, 0.9523], ["O", 0.0092, 0.3674, 0.7236], ["O", 0.4727, 0.5396, 0.9284], ["Ti", 0.6388, 0.2876, 0.8775], ["Ti", 0.8517, 0.637, 0.9126], ["Nb", 0.0112, 0.1419, 0.886], ["Nb", 0.5796, 0.6438, 0.946], ["Ti", 0.0697, 0.3219, 0.5745], ["Nb", 0.8012, 0.4236, 0.5391], ["O", 0.6069, 0.9761, 0.4662], ["O", 0.5253, 0.6217, 0.4944], ["O", 0.9647, 0.151, 0.781], ["O", 0.1153, 0.1542, 0.8428], ["O", 0.418, 0.8661, 0.4956], ["O", 0.4569, 0.154, 0.471], ["O", 0.7763, 0.1951, 0.4463], ["Nb", 0.8152, 0.227, 0.8106], ["Nb", 0.1321, 0.6374, 0.4679], ["O", 0.1491, 0.8362, 0.8791], ["O", 0.9177, 0.1798, 0.9272], ["O", 0.6224, 0.6346, 0.9977], ["O", 0.0835, 0.3728, 0.6221], ["O", 0.7629, 0.9625, 0.7386], ["O", 0.4633, 0.2782, 0.7716], ["O", 0.0754, 0.8642, 0.9472], ["O", 0.1068, 0.3985, 0.9604], ["O", 0.8655, 0.3468, 0.9808], ["O", 0.4041, 0.3825, 0.4152], ["O", 0.8327, 0.0048, 0.4912], ["Nb", 0.1002, 0.1012, 0.7969], ["Ti", 0.7672, 0.7993, 0.8511], ["O", 0.5907, 0.765, 0.9176], ["Nb", 0.1029, 0.4679, 0.8969], ["Ti", 0.6234, 0.5233, 0.4712], ["Nb", 0.3978, 0.7108, 0.4809], ["O", 0.9306, 0.7716, 0.8864], ["O", 0.0849, 0.5704, 0.4264], ["O", 0.7411, 0.917, 0.8828], ["O", 0.7844, 0.7808, 0.4558], ["Nb", 0.9003, 0.6919, 0.5813], ["O", 0.0887, 0.9672, 0.4441], ["Nb", 0.1915, 0.7595, 0.9214], ["Nb", 0.8521, 0.316, 0.7323], ["O", 0.7127, 0.2276, 0.7592], ["Nb", 0.4519, 0.8916, 0.9427], ["O", 0.7705, 0.0668, 0.8097], ["O", 0.021, 0.7608, 0.474], ["O", 0.8898, 0.8331, 0.8218], ["O", 0.337, 0.9714, 0.963], ["O", 0.0289, 0.9385, 0.5147], ["Nb", 0.1916, 0.2557, 0.9367], ["Ti", 0.4579, 0.9906, 0.4682], ["O", 0.8154, 0.5778, 0.5612], ["O", 0.6226, 0.572, 0.4228], ["O", 0.3565, 0.4023, 0.9823], ["O", 0.4122, 0.1546, 0.721], ["O", 0.9017, 0.2148, 0.8529], ["O", 0.7404, 0.3447, 0.9095], ["Ti", 0.7992, 0.2568, 0.9449], ["O", 0.2149, 0.764, 0.5154], ["Nb", 0.1447, 0.1263, 0.4561], ["Nb", 0.0401, 0.8277, 0.8394], ["O", 0.7755, 0.414, 0.7087], ["O", 0.1751, 0.3981, 0.7814], ["Ti", 0.3305, 0.2476, 0.7473], ["O", 0.2284, 0.7768, 0.4504], ["Nb", 0.4203, 0.3057, 0.4632], ["O", 0.3421, 0.7888, 0.9173], ["O", 0.7539, 0.4945, 0.4937], ["O", 0.3556, 0.3733, 0.5021], ["Ti", 0.763, 0.064, 0.7], ["Ti", 0.9352, 0.8793, 0.9241], ["Nb", 0.0846, 0.5245, 0.637], ["O", 0.259, 0.2442, 0.447], ["O", 0.1756, 0.6169, 0.9022], ["O", 0.8837, 0.416, 0.4168], ["O", 0.9531, 0.6075, 0.6229], ["O", 0.6254, 0.1287, 0.7011], ["O", 0.0055, 0.9743, 0.6195], ["O", 0.6408, 0.075, 0.403], ["O", 0.6871, 0.2992, 0.8318], ["O", 0.1251, 0.5311, 0.6836], ["Nb", 0.2137, 0.7086, 0.5694], ["Ti", 0.7014, 0.9599, 0.7843], ["O", 0.8632, 0.975, 0.4178], ["O", 0.1921, 0.6013, 0.6104], ["O", 0.6738, 0.8346, 0.8133], ["O", 0.1925, 0.3767, 0.5517], ["O", 0.3139, 0.5779, 0.8142], ["O", 0.1028, 0.477, 0.8483], ["Nb", 0.4242, 0.3792, 0.9283], ["O", 0.1576, 0.6709, 0.9717], ["O", 0.9553, 0.4034, 0.5598], ["O", 0.1476, 0.1178, 0.9145], ["O", 0.2196, 0.1519, 0.768], ["O", 0.539, 0.3178, 0.9579], ["O", 0.1073, 0.5369, 0.5058], ["O", 0.1363, 0.1921, 0.9827], ["O", 0.7073, 0.1361, 0.9559], ["O", 0.1456, 0.5896, 0.7539], ["O", 0.8689, 0.352, 0.7847], ["O", 0.0957, 0.9407, 0.807], ["Nb", 0.9154, 0.1262, 0.5269], ["O", 0.8161, 0.948, 0.9471], ["O", 0.9748, 0.987, 0.8849], ["O", 0.8622, 0.1778, 0.704], ["O", 0.3152, 0.5926, 0.5471], ["O", 0.8367, 0.2548, 0.5211], ["O", 0.6864, 0.3792, 0.563], ["O", 0.2714, 0.3595, 0.717], ["Nb", 0.5608, 0.1691, 0.7479], ["Nb", 0.6638, 0.0085, 0.9164], ["O", 0.2857, 0.8205, 0.587], ["O", 0.0903, 0.6966, 0.8203], ["O", 0.1041, 0.1412, 0.4068], ["O", 0.4082, 0.9565, 0.4212], ["O", 0.0768, 0.3068, 0.8975], ["O", 0.5926, 0.9544, 0.9633], ["O", 0.7327, 0.5728, 0.9425], ["Nb", 0.1529, 0.8925, 0.4885], ["O", 0.4666, 0.7539, 0.9733], ["Nb", 0.7421, 0.047, 0.4421], ["O", 0.033, 0.1783, 0.5572], ["O", 0.5118, 0.9726, 0.9018], ["O", 0.0257, 0.1671, 0.4836]]}, "structure_after_r2scan": {"lattice_angstrom": [[11.782, 0.0, 0.0], [0.0, 11.782, 0.0], [0.0, 0.0, 36.986]], "sites_fractional": [["Ga", 0.0019, 0.0024, 0.396], ["In", 0.2497, 0.2598, 0.3918], ["Ga", 0.9814, 0.4865, 0.3939], ["In", 0.3016, 0.7928, 0.4015], ["Ga", 0.5068, 0.9981, 0.3865], ["In", 0.7908, 0.2746, 0.3989], ["Ga", 0.4979, 0.4792, 0.3933], ["In", 0.7178, 0.7061, 0.4046], ["As", 0.1095, 0.3769, 0.355], ["As", 0.3839, 0.1286, 0.3546], ["As", 0.1219, 0.8669, 0.3618], ["As", 0.3832, 0.6244, 0.3601], ["As", 0.6235, 0.3601, 0.3583], ["As", 0.8878, 0.128, 0.3554], ["As", 0.6151, 0.8488, 0.3577], ["As", 0.8796, 0.6324, 0.3602], ["Ga", 0.9989, 0.2476, 0.3162], ["In", 0.2439, 0.9959, 0.3184], ["Ga", 0.0011, 0.751, 0.3191], ["In", 0.2503, 0.5031, 0.3182], ["Ga", 0.503, 0.2508, 0.3167], ["In", 0.7474, 0.9961, 0.3203], ["Ga", 0.4949, 0.7404, 0.3169], ["In", 0.7496, 0.5002, 0.3194], ["As", 0.1151, 0.125, 0.2787], ["As", 0.385, 0.375, 0.2787], ["As", 0.1151, 0.625, 0.2787], ["As", 0.385, 0.875, 0.2787], ["As", 0.6151, 0.125, 0.2787], ["As", 0.885, 0.375, 0.2787], ["As", 0.6151, 0.625, 0.2787], ["As", 0.885, 0.875, 0.2787], ["Ga", 0.0, 0.0, 0.2389], ["In", 0.25, 0.25, 0.2389], ["Ga", 0.0, 0.5, 0.2389], ["In", 0.25, 0.75, 0.2389], ["Ga", 0.5, 0.0, 0.2389], ["In", 0.75, 0.25, 0.2389], ["Ga", 0.5, 0.5, 0.2389], ["In", 0.75, 0.75, 0.2389], ["As", 0.1151, 0.375, 0.1991], ["As", 0.385, 0.125, 0.1991], ["As", 0.1151, 0.875, 0.1991], ["As", 0.385, 0.625, 0.1991], ["As", 0.6151, 0.375, 0.1991], ["As", 0.885, 0.125, 0.1991], ["As", 0.6151, 0.875, 0.1991], ["As", 0.885, 0.625, 0.1991], ["Ga", 0.0, 0.25, 0.1593], ["In", 0.25, 0.0, 0.1593], ["Ga", 0.0, 0.75, 0.1593], ["In", 0.25, 0.5, 0.1593], ["Ga", 0.5, 0.25, 0.1593], ["In", 0.75, 0.0, 0.1593], ["Ga", 0.5, 0.75, 0.1593], ["In", 0.75, 0.5, 0.1593], ["As", 0.1151, 0.125, 0.1195], ["As", 0.385, 0.375, 0.1195], ["As", 0.1151, 0.625, 0.1195], ["As", 0.385, 0.875, 0.1195], ["As", 0.6151, 0.125, 0.1195], ["As", 0.885, 0.375, 0.1195], ["As", 0.6151, 0.625, 0.1195], ["As", 0.885, 0.875, 0.1195], ["Ga", 0.9971, 0.0005, 0.0781], ["In", 0.2497, 0.2507, 0.0799], ["Ga", 0.9945, 0.5072, 0.0813], ["In", 0.2435, 0.7557, 0.0782], ["Ga", 0.4976, 0.0051, 0.081], ["In", 0.7541, 0.244, 0.0781], ["Ga", 0.4971, 0.5014, 0.0812], ["In", 0.7581, 0.7451, 0.0791], ["As", 0.1127, 0.3881, 0.0452], ["As", 0.3872, 0.1317, 0.0392], ["As", 0.1045, 0.8745, 0.0351], ["As", 0.3649, 0.6081, 0.043], ["As", 0.6184, 0.3826, 0.0421], ["As", 0.8965, 0.13, 0.0369], ["As", 0.6195, 0.8811, 0.0448], ["As", 0.8967, 0.6254, 0.0359], ["Ga", 0.0128, 0.2902, 0.9972], ["In", 0.2292, 0.0264, 0.0024], ["Ga", 0.0174, 0.7295, 0.9875], ["In", 0.2191, 0.4973, 0.9939], ["Ga", 0.4681, 0.297, 0.0061], ["In", 0.7514, 0.0005, 0.0015], ["Ga", 0.5152, 0.7222, 0.0196], ["In", 0.7572, 0.497, 0.9991], ["O", 0.7983, 0.7632, 0.6029], ["O", 0.5585, 0.0033, 0.7775], ["O", 0.2879, 0.5637, 0.4756], ["O", 0.8409, 0.7491, 0.5311], ["O", 0.7503, 0.629, 0.8733], ["Nb", 0.8488, 0.9159, 0.6128], ["O", 0.2386, 0.0078, 0.4898], ["Ti", 0.249, 0.4587, 0.521], ["O", 0.9542, 0.5003, 0.9094], ["O", 0.0325, 0.6911, 0.5671], ["Nb", 0.1588, 0.5164, 0.8025], ["O", 0.8397, 0.0088, 0.5691], ["Nb", 0.1339, 0.4012, 0.7311], ["O", 0.4417, 0.7122, 0.436], ["O", 0.4964, 0.3147, 0.8859], ["O", 0.5601, 0.3632, 0.4643], ["O", 0.261, 0.383, 0.9147], ["Nb", 0.8731, 0.8179, 0.4899], ["O", 0.6721, 0.1199, 0.8899], ["O", 0.776, 0.9543, 0.6559], ["O", 0.3419, 0.2004, 0.9373], ["O", 0.8959, 0.7095, 0.9508], ["O", 0.0043, 0.317, 0.7222], ["O", 0.4693, 0.5139, 0.9314], ["Ti", 0.6419, 0.2661, 0.8781], ["Ti", 0.8484, 0.6109, 0.9124], ["Nb", 0.0138, 0.118, 0.8865], ["Nb", 0.5726, 0.626, 0.9452], ["Ti", 0.0647, 0.2899, 0.5725], ["Nb", 0.793, 0.3818, 0.5356], ["O", 0.6056, 0.9594, 0.4684], ["O", 0.5235, 0.5995, 0.4947], ["O", 0.9597, 0.1167, 0.7817], ["O", 0.1135, 0.1164, 0.8426], ["O", 0.415, 0.8459, 0.4968], ["O", 0.4508, 0.1356, 0.4719], ["O", 0.7772, 0.1809, 0.4481], ["Nb", 0.8142, 0.1965, 0.8113], ["Nb", 0.1295, 0.6209, 0.4685], ["O", 0.1358, 0.8, 0.8762], ["O", 0.9154, 0.1646, 0.9267], ["O", 0.6215, 0.6269, 0.9971], ["O", 0.0758, 0.3362, 0.6204], ["O", 0.7571, 0.9169, 0.7431], ["O", 0.4552, 0.2374, 0.7713], ["O", 0.0645, 0.8389, 0.9457], ["O", 0.1012, 0.3752, 0.9598], ["O", 0.8606, 0.3328, 0.9804], ["O", 0.396, 0.3702, 0.4162], ["O", 0.8235, 0.978, 0.4922], ["Nb", 0.0956, 0.0644, 0.7965], ["Ti", 0.7576, 0.7723, 0.8546], ["O", 0.572, 0.7403, 0.9138], ["Nb", 0.1021, 0.4433, 0.8982], ["Ti", 0.6215, 0.5016, 0.4706], ["Nb", 0.3988, 0.6921, 0.4811], ["O", 0.9241, 0.742, 0.8848], ["O", 0.0826, 0.5553, 0.4271], ["O", 0.7532, 0.8829, 0.892], ["O", 0.775, 0.7561, 0.4561], ["Nb", 0.8849, 0.6507, 0.58], ["O", 0.0878, 0.9506, 0.446], ["Nb", 0.1805, 0.737, 0.9204], ["Nb", 0.8466, 0.2683, 0.7308], ["O", 0.7066, 0.1888, 0.7594], ["Nb", 0.4504, 0.875, 0.9409], ["O", 0.7639, 0.0385, 0.8126], ["O", 0.016, 0.744, 0.4743], ["O", 0.8721, 0.8071, 0.8218], ["O", 0.348, 0.9596, 0.9652], ["O", 0.0185, 0.92, 0.5166], ["Nb", 0.1897, 0.2335, 0.9382], ["Ti", 0.4583, 0.9728, 0.4699], ["O", 0.8064, 0.5365, 0.5585], ["O", 0.617, 0.5558, 0.4231], ["O", 0.3512, 0.3811, 0.9835], ["O", 0.4106, 0.1139, 0.7198], ["O", 0.9044, 0.1921, 0.8525], ["O", 0.7374, 0.3316, 0.9102], ["Ti", 0.7975, 0.2405, 0.9449], ["O", 0.2016, 0.7456, 0.5179], ["Nb", 0.1415, 0.1088, 0.4586], ["Nb", 0.0246, 0.791, 0.8373], ["O", 0.7704, 0.3631, 0.7058], ["O", 0.1576, 0.3618, 0.7811], ["Ti", 0.3261, 0.2049, 0.7456], ["O", 0.2273, 0.7613, 0.4528], ["Nb", 0.4161, 0.2878, 0.4631], ["O", 0.327, 0.7833, 0.9179], ["O", 0.7527, 0.4624, 0.4915], ["O", 0.3605, 0.3578, 0.5029], ["Ti", 0.7563, 0.0103, 0.7025], ["Ti", 0.9206, 0.8588, 0.9228], ["Nb", 0.0711, 0.4874, 0.6359], ["O", 0.253, 0.2306, 0.4493], ["O", 0.1803, 0.5877, 0.9047], ["O", 0.8794, 0.4065, 0.4184], ["O", 0.9373, 0.566, 0.6219], ["O", 0.6209, 0.0783, 0.7027], ["O", 0.9902, 0.9033, 0.6219], ["O", 0.6343, 0.0626, 0.4064], ["O", 0.6883, 0.2743, 0.8322], ["O", 0.1112, 0.4883, 0.6827], ["Nb", 0.1997, 0.6806, 0.57], ["Ti", 0.6947, 0.9277, 0.7883], ["O", 0.8623, 0.9615, 0.4194], ["O", 0.1758, 0.5684, 0.6102], ["O", 0.6557, 0.8134, 0.8203], ["O", 0.1848, 0.3491, 0.5489], ["O", 0.2975, 0.5491, 0.8097], ["O", 0.099, 0.4526, 0.8495], ["Nb", 0.4234, 0.3527, 0.9296], ["O", 0.1484, 0.6531, 0.9714], ["O", 0.9466, 0.3671, 0.5583], ["O", 0.1419, 0.091, 0.9177], ["O", 0.2163, 0.1115, 0.7676], ["O", 0.5358, 0.2941, 0.9603], ["O", 0.1042, 0.5185, 0.5059], ["O", 0.136, 0.1759, 0.9849], ["O", 0.7063, 0.1193, 0.9596], ["O", 0.127, 0.5494, 0.7517], ["O", 0.8629, 0.3167, 0.7822], ["O", 0.085, 0.9052, 0.806], ["Nb", 0.9125, 0.0837, 0.53], ["O", 0.8263, 0.9354, 0.953], ["O", 0.9695, 0.9651, 0.8859], ["O", 0.8558, 0.1243, 0.7054], ["O", 0.3056, 0.5669, 0.5491], ["O", 0.8289, 0.2105, 0.5239], ["O", 0.6727, 0.3463, 0.5583], ["O", 0.2657, 0.3212, 0.7174], ["Nb", 0.557, 0.1299, 0.7484], ["Nb", 0.6694, 0.9904, 0.9204], ["O", 0.2665, 0.7895, 0.591], ["O", 0.0668, 0.6593, 0.8173], ["O", 0.101, 0.1277, 0.409], ["O", 0.4063, 0.9417, 0.4232], ["O", 0.0842, 0.2794, 0.8964], ["O", 0.5967, 0.9264, 0.9632], ["O", 0.726, 0.554, 0.9426], ["Nb", 0.1456, 0.8751, 0.4905], ["O", 0.4629, 0.7386, 0.972], ["Nb", 0.7411, 0.0337, 0.4434], ["O", 0.0282, 0.1424, 0.56], ["O", 0.5196, 0.9617, 0.9025], ["O", 0.0232, 0.1438, 0.4867]]}, "definitions": "The barrier for holes is the channel's valence edge less the insulator's, and that for electrons is the insulator's conduction edge less the channel's. By our own rule, the glass's valence edge passes over one filled level for every 20 anions, which in oxides usually puts it 0.2 to 0.7 eV under the highest, and with nitrogen can put it further. Its conduction edge passes over up to as many empty levels that are spread over fewer than ten atoms.", "run_times": ["r²SCAN and HSE06 on the channel's crystal in our DFT code (8 atoms): 279 s on 16 vCPUs (AMD EPYC).", "melt, quench and vibrations of the glass with PET-MAD, 6 runs (104 atoms): 1,770 to 3,631 s each on 4 vCPUs (AMD EPYC).", "r²SCAN relaxation of the glass in our DFT code, 6 runs (104 atoms): 393 to 1,127 s each on 16 vCPUs (AMD EPYC, Intel Xeon).", "levels of the glass in our DFT code, once with HSE06 and twice with dielectric-dependent PBE0, 6 runs (104 atoms): 400 to 1,163 s each on 16 vCPUs (AMD EPYC, Intel Xeon).", "melt and quench of the insulator on the channel with PET-MAD, 10 runs (234 atoms): 560 to 1,214 s each on 16 vCPUs (AMD EPYC, Intel Xeon).", "r²SCAN relaxation of the stack in our DFT code, 10 runs (234 atoms): 339 to 1,040 s each on 16 vCPUs (AMD EPYC, Intel Xeon)."]}